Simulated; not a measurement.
{"series": "Se on Ge's site in Ge, at each charge, as a scatterer of heat", "what_changes": "the charge", "about": "These values are gathered from the members' own records, and the series may have further members that aren't given here. A pair of members is compared in the methods that have both. The methods disagree on it if two put it in opposite orders, each by more than any stated margin, and it's otherwise too close to tell if one is within that margin. Signs are counted likewise. A percentage is null where the mean size is within the margin. Agreement between methods doesn't show that they're right.", "quantities": [{"quantity": "the thermal resistivity that 1e20 defects per cm³ add at 300 K, in m K/kW", "methods_and_checks": ["Each value is from VASP's force constants in that method, our T-matrix for one defect, and phono3py's Boltzmann equation, with our own sum over the three lowest branches. HSE06 and PBEsol take part of their force constants from r²SCAN, so the three aren't independent. Scattering by free carriers is left out, and for dopants that give them the measured added resistivity is typically four times r²SCAN's. For other impurities r²SCAN's is typically off by a factor of 1.6, either way. Both missed our pass mark of 1.5. Defects nearly always lower the conductivity, so the tally of signs says little here."], "members": [{"member": "a charge of +1", "note": "It's rough in HSE06 and PBEsol, for a reason that its own record gives.", "r²SCAN": 11.2, "HSE06": 10.6, "PBEsol": 9.47}, {"member": "a charge of 0", "note": "It's rough in every method, for a reason that its own record gives.", "r²SCAN": 11.8, "HSE06": 11.8, "PBEsol": 10.1}], "agreement": {"all methods": {"on_each_member's_sign": {"agree": 2, "disagree": 0}, "on_each_pair's_order": {"agree": 1, "disagree": 0}}, "HSE06 against r²SCAN": {"on_each_member's_sign": {"agree": 2, "disagree": 0}, "on_each_pair's_order": {"agree": 1, "disagree": 0}, "mean_difference": -0.3, "mean_absolute_difference_as_percent_of_the_mean_size": 2.6, "mean_absolute_difference_in_changes_between_members_as_percent_of_their_mean_size": 100.0}, "PBEsol against r²SCAN": {"on_each_member's_sign": {"agree": 2, "disagree": 0}, "on_each_pair's_order": {"agree": 1, "disagree": 0}, "mean_difference": -1.71, "mean_absolute_difference_as_percent_of_the_mean_size": 14.9, "mean_absolute_difference_in_changes_between_members_as_percent_of_their_mean_size": 5.0}}}, {"quantity": "the fall in the conductivity, as a mean over directions, at 300 K with 1e20 defects per cm³, in per cent", "methods_and_checks": ["Each value is from VASP's force constants in that method, our T-matrix for one defect, and phono3py's Boltzmann equation, with our own sum over the three lowest branches. HSE06 and PBEsol take part of their force constants from r²SCAN, so the three aren't independent. Scattering by free carriers is left out, and for dopants that give them the measured added resistivity is typically four times r²SCAN's. For other impurities r²SCAN's is typically off by a factor of 1.6, either way. Both missed our pass mark of 1.5. Defects nearly always lower the conductivity, so the tally of signs says little here."], "members": [{"member": "a charge of +1", "note": "It's rough in HSE06 and PBEsol, for a reason that its own record gives.", "r²SCAN": 39.3, "HSE06": 40.2, "PBEsol": 31.4}, {"member": "a charge of 0", "note": "It's rough in every method, for a reason that its own record gives.", "r²SCAN": 40.6, "HSE06": 42.9, "PBEsol": 32.9}], "agreement": {"margin": 1.0, "all methods": {"on_each_member's_sign": {"agree": 2, "disagree": 0}, "on_each_pair's_order": {"agree": 1, "disagree": 0}}, "HSE06 against r²SCAN": {"on_each_member's_sign": {"agree": 2, "disagree": 0}, "on_each_pair's_order": {"agree": 1, "disagree": 0}, "mean_difference": 1.6, "mean_absolute_difference_as_percent_of_the_mean_size": 4.0, "mean_absolute_difference_in_changes_between_members_as_percent_of_their_mean_size": 107.7}, "PBEsol against r²SCAN": {"on_each_member's_sign": {"agree": 2, "disagree": 0}, "on_each_pair's_order": {"agree": 1, "disagree": 0}, "mean_difference": -7.8, "mean_absolute_difference_as_percent_of_the_mean_size": 19.5, "mean_absolute_difference_in_changes_between_members_as_percent_of_their_mean_size": 15.4}}}, {"quantity": "the guest's mean stiffness against being moved alone, as a change in per cent from that of the atom that it replaces", "methods_and_checks": ["Each value is from VASP's force constants in that method, our T-matrix for one defect, and phono3py's Boltzmann equation, with our own sum over the three lowest branches. HSE06 and PBEsol take part of their force constants from r²SCAN, so the three aren't independent. Scattering by free carriers is left out, and for dopants that give them the measured added resistivity is typically four times r²SCAN's. For other impurities r²SCAN's is typically off by a factor of 1.6, either way. Both missed our pass mark of 1.5."], "members": [{"member": "a charge of +1", "note": "It's rough in HSE06 and PBEsol, for a reason that its own record gives.", "r²SCAN": -54.0, "HSE06": -51.0, "PBEsol": -48.0}, {"member": "a charge of 0", "note": "It's rough in every method, for a reason that its own record gives.", "r²SCAN": -54.0, "HSE06": -52.0, "PBEsol": -48.0}], "agreement": {"margin": 2.0, "all methods": {"on_each_member's_sign": {"agree": 2, "disagree": 0}, "on_each_pair's_order": {"agree": 0, "disagree": 0, "too_close_to_tell": 1}}, "HSE06 against r²SCAN": {"on_each_member's_sign": {"agree": 2, "disagree": 0}, "on_each_pair's_order": {"agree": 0, "disagree": 0, "too_close_to_tell": 1}, "mean_difference": 2.5, "mean_absolute_difference_as_percent_of_the_mean_size": 4.6, "mean_absolute_difference_in_changes_between_members_as_percent_of_their_mean_size": null}, "PBEsol against r²SCAN": {"on_each_member's_sign": {"agree": 2, "disagree": 0}, "on_each_pair's_order": {"agree": 0, "disagree": 0, "too_close_to_tell": 1}, "mean_difference": 6.0, "mean_absolute_difference_as_percent_of_the_mean_size": 11.1, "mean_absolute_difference_in_changes_between_members_as_percent_of_their_mean_size": null}}}]}